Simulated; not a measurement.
{"formula": "NbAl3", "space_group": "I4/mmm", "property": "relaxed structure and ground state", "method": {"name": "SCAN", "program": "VASP 6.6.1", "in_general": "The crystal is relaxed with density functional theory in VASP, a plane-wave PAW code, using SCAN, a meta-GGA functional, with spin. DFT starts from a learned potential's guess (PET-MAD or PET-OMat) where that lies near the starting structure, and from the starting structure too where the guess goes far. A few collinear magnetic orders are tried wherever a moment survives, and the relaxation keeps the starting symmetry unless such an order lowers it. All this is at 0 K, for perfectly ordered crystals, without zero-point energy, spin–orbit coupling, a Hubbard U or long-range dispersion forces. VASP gives the energies, forces and stresses, and our own optimiser moves the atoms and the cell, with the stress corrected for the finite cutoff."}, "structure": {"cell": {"a": 3.826, "c": 8.574}, "sites": [["Nb", "2a", 0, 0, 0], ["Al", "2b", 0, 0, 0.5], ["Al", "4d", 0, 0.5, 0.25]], "relaxed_in": "SCAN", "starting_structure": "a calculated one from the Materials Project", "before_relaxation": {"space_group": "I4/mmm", "cell": {"a": 3.834, "c": 8.585}, "sites": [["Nb", "2a", 0, 0, 0], ["Al", "2b", 0, 0, 0.5], ["Al", "4d", 0, 0.5, 0.25]]}}, "values": {"volume_Å3_per_atom": 15.68, "density_g_per_cm3": 4.6, "formation_energy_eV_per_atom": -0.474, "band_gap_eV": 0.0, "magnetic_order": "none"}, "notes_on_the_results": {"notes": ["Relaxed NbAl₃: space group I4/mmm, 4 atoms in the primitive cell, 15.68 Å³ per atom, 4.60 g/cm³", "Neighbours: Nb has 12 Al (4 at 2.71 and 8 at 2.87 Å) [cuboctahedron]. Al1 has 4 Nb at 2.71 Å and 8 Al at 2.87 Å [cuboctahedron]. Al2 has 8 Al (4 at 2.71 and 4 at 2.87 Å) and 4 Nb at 2.87 Å [cuboctahedron]. The shortest Nb–Nb distance is 3.83 Å.", "Formation energy: −0.474 eV per atom, from bcc Nb (space group Im-3m) and fcc Al (space group Fm-3m).", "Magnetism: no moments survive from a start with parallel spins.", "Band gap (SCAN): none, as the valence and conduction bands overlap, by at least 0.28 eV. The density of states at the Fermi level, averaged over about 0.1 eV, is 0.12 per eV per atom."]}, "run_times": {"this_calculation": ["VASP, SCAN single point (4 atoms, 75 k-points, spin-polarised, light settings): 51 s on 4 vCPUs (Intel Xeon).", "The learned potential PET-OMat, finite-difference Hessian to precondition DFT's relaxation, 3 runs (4 atoms): 7 to 9 s each on 4 vCPUs, summing to 23 s.", "VASP, SCAN relaxation, 2 runs (4 atoms, 3 steps): 59 s (147 k-points) and 84 s (400 k-points) on 4 vCPUs (Intel Xeon).", "VASP, SCAN relaxation (4 atoms, 2,025 k-points, 3 steps): 2.3 min on 16 vCPUs (Intel Xeon).", "VASP, SCAN single point with band energies (4 atoms, 800 k-points, bands at 738 k-points): 7.5 min on 4 vCPUs (Intel Xeon).", "Together these used 82 vCPU-minutes."]}}